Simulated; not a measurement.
{"molecule": "IrCl(CO)", "what": "The cross section and rate for the ionisation of carbonylchloroiridium by electrons, with its polarisability, in the gas", "formula": "CClIrO", "ligands": {"CO": "carbonyl"}, "about": "Each species is calculated as one molecule in vacuum, in its lowest form found. Molecules are chosen to fill series, and some have never been made.", "series": ["The ions of MCl(CO), in the gas", "The ions of Ir(CO)X, in the gas", "The ions of IrCl(CO)ₙ, in the gas"], "method": {"structure": "The lowest form found of the neutral, a triplet, from starts that the learned potential OrbMol-v2 proposed. It was relaxed in ωB97X-D3(BJ), in PySCF.", "cross_section": "The binary-encounter-Bethe (BEB) model of Kim and Rudd (Phys. Rev. A 50, 3954), a formula with no fitted constant, on the binding and kinetic energies of Hartree–Fock orbitals from PySCF 2.15.1. Those are in def2-TZVP. The level with the largest share (97%) of the orbital that ωB97X-D3(BJ)'s ion lacks is moved to ωB97M-V's vertical ionisation energy, as is any that lies above that, and the others keep Hartree–Fock's energies, which are often too deep. The rates depend strongly on those levels, so they're rougher than the peak. It's the total over all the ions that a collision gives, but leaves out excitation followed by autoionisation. Orbitals of like energies are listed together. Atoms beyond Ne have that basis uncontracted, and SBKJC core potentials, after Huo and Kim (Chem. Phys. Lett. 319, 576). Ionisation from those cores is left out.", "on_G₀W₀'s_levels": "The same sum, on ωB97X-D3(BJ)'s orbitals in that basis, with their binding energies from PySCF's G₀W₀ (density-fitted, by analytic continuation), and with no level moved. Each estimates a band of the photoelectron spectrum, without spin–orbit coupling, though beyond about 20 eV a real band often breaks up into satellites. Levels that DFT puts deeper than 40 eV only keep DFT's energies, and are marked so. A level's make-up is Löwdin's, in the free atoms' orbitals. Each spin has levels of its own, which only roughly stand for the ion's multiplets.", "dipole_and_polarisability": "ωB97M-V without its VV10 term, in PySCF, with all electrons in x2c-TZVPPall and diffuse functions. The polarisability is the electronic part alone, from the dipole in small static fields."}, "checks_against_measurements": ["On 1 measured peak cross section of a transition metal's compound, BEB on Hartree–Fock's levels is off by 0.30 Å² (2.0%), but that is too few to judge. BEB on G₀W₀'s levels is off by 9.7%.", "The rates, and the cross sections away from the peak, aren't checked.", "On 23 measured first photoelectron bands of transition metals' compounds (mostly closed shells), G₀W₀ is off by a mean of 0.25 eV (2.6%) and at most 0.7 eV, which passes the limit of 5% that was set beforehand. Their deeper levels aren't checked.", "On 16 measured polarisabilities (of hydrides, halides, three metallocenes and OsO4), ωB97M-V is off by a mean of 0.31 Å³ (3.6%), which passes the limit of 6% that was set beforehand, as do its trends. It had no case like this one, so this counts as unchecked."], "vertical_ionisation_energy_eV": {"ωB97M-V": 9.74, "PBE0-D3(BJ)": 9.69, "r²SCAN-D4": 9.66, "B2GP-PLYP-D3(BJ)": 9.78, "CCSD(T)": 9.79}, "Hartree–Fock_orbitals_[binding_eV,kinetic_eV,electrons]": [[10.4, 40.8, 2, "moved to the ionisation energy"], [10.8, 33.9, 2], [11.5, 33.6, 1], [11.7, 59.3, 1], [12.9, 27.8, 1], [13.0, 37.5, 2], [13.1, 32.9, 1], [13.1, 58.8, 1], [13.7, 46.8, 2], [14.1, 59.8, 1], [18.2, 51.7, 4], [19.5, 52.8, 2], [22.8, 65.3, 2], [28.1, 15.3, 2], [41.7, 77.6, 2], [65.9, 60.5, 3], [69.2, 59.8, 3], [113.8, 45.9, 1], [116.2, 45.4, 1], [310.6, 436.2, 2], [562.7, 794.4, 2]], "BEB_cross_section_Å²": {"10 eV": 0.0305, "12 eV": 0.441, "15 eV": 1.74, "20 eV": 4.1, "30 eV": 7.54, "50 eV": 10.4, "70 eV": 11.1, "100 eV": 11.0, "200 eV": 8.93, "500 eV": 5.37, "1000 eV": 3.29}, "its_peak": {"eV": 78, "Å²": 11.2}, "BEB_rate_coefficient_for_Maxwellian_electrons_m³_per_s": {"kT = 2 eV": {"value": 2.7e-16, "with_the_methods'_highest_and_lowest_ionisation_energies": [2.6e-16, 2.7e-16]}, "kT = 3 eV": {"value": 2.3e-15, "with_the_methods'_highest_and_lowest_ionisation_energies": [2.2e-15, 2.3e-15]}, "kT = 5 eV": {"value": 1.5e-14, "with_the_methods'_highest_and_lowest_ionisation_energies": [1.5e-14, 1.5e-14]}, "kT = 10 eV": {"value": 7.7e-14, "with_the_methods'_highest_and_lowest_ionisation_energies": [7.6e-14, 7.7e-14]}}, "on_G₀W₀'s_levels": {"G₀W₀_levels_[binding_eV,kinetic_eV,electrons,make-up]": [[9.8, 41.1, 2, "54% Cl 3p, 34% Ir 5d"], [10.1, 37.2, 2, "66% Cl 3p, 25% Ir 5d"], [10.1, 58.0, 1, "100% Ir 5d"], [10.9, 35.2, 1, "45% Ir 6s, 41% Ir 5d"], [11.3, 58.2, 1, "100% Ir 5d"], [11.9, 38.7, 1, "49% Ir 5d, 44% Cl 3p"], [12.0, 36.5, 1, "52% Cl 3p, 39% Ir 5d"], [12.1, 59.2, 1, "100% Ir 5d"], [12.2, 31.5, 2, "72% Cl 3p"], [12.4, 43.8, 2, "59% Ir 5d, 32% Cl 3p"], [16.6, 52.0, 4, "61% O 2p, 32% C 2p"], [17.2, 57.3, 2, "40% O 2p"], [19.8, 61.6, 2, "32% O 2p, 30% C 2s"], [23.8, 15.6, 2, "90% Cl 3s"], [35.4, 78.7, 2, "57% O 2s"], [60.1, 60.9, 3, "99% Ir 5p", "DFT's"], [61.5, 60.5, 3, "99% Ir 5p", "DFT's"], [104.0, 46.8, 2, "98% Ir 5s", "DFT's"], [283.8, 435.4, 2, "99% C 1s", "DFT's"], [525.8, 793.7, 2, "100% O 1s", "DFT's"]], "BEB_cross_section_Å²": {"10 eV": 0.0268, "12 eV": 0.661, "15 eV": 2.47, "20 eV": 5.25, "30 eV": 9.13, "50 eV": 12.2, "70 eV": 12.8, "100 eV": 12.5, "200 eV": 10.1, "500 eV": 6.02, "1000 eV": 3.67}, "its_peak": {"eV": 75, "Å²": 12.8}, "BEB_rate_coefficient_for_Maxwellian_electrons_m³_per_s": {"kT = 2 eV": 3.9e-16, "kT = 3 eV": 3.1e-15, "kT = 5 eV": 1.9e-14, "kT = 10 eV": 9.4e-14}, "agreement": "Its first level, at 9.77 eV, is 1% below ωB97M-V's vertical ionisation energy without its spin–orbit shift. Its peak is 15% above that on Hartree–Fock's levels, and its rate at kT = 3 eV is 37% above theirs."}, "in_ωB97M-V": {"dipole_moment_D": 2.7, "mean_polarisability_Å³": 10.2}, "atoms_in_ωB97X-D3(BJ)_Å": "Ir 0.000 0.000 0.000; Cl -1.298 -1.822 -0.457; C 1.064 1.495 0.382; O 1.711 2.403 0.616", "run_times": ["ωB97X-D3(BJ) relaxations of a neutral species, with its vibrations, and its single points in four functionals and with spin–orbit coupling, and its ions at that structure, its Hartree–Fock orbitals and its dipole in small fields, in PySCF (4 atoms): 930 s on 4 vCPUs (AMD EPYC).", "ωB97X-D3(BJ) single points of a neutral and its cation, with the neutral's Hartree–Fock orbitals and G0W0 levels, in PySCF (4 atoms): 33 s on 4 vCPUs (AMD EPYC)."]}